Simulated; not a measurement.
{"formula": "Ni2NbAl", "space_group": "P6_3/mmc", "property": "plasma frequency and Fermi velocity", "method": {"name": "r²SCAN", "program": "The DFT code and BoltzTraP2 26.3.1", "known_error": "In our tests on 28 metals, its plasma frequencies missed the measured ones by 13% in the median and were mostly too high, most of all in the magnets Fe and FeSn, at 1.7 and 2.6 times the measured."}, "notes": ["BoltzTraP2 interpolated the bands from 6732 irreducible k-points. The sums over the Fermi surface are at 300 K, without spin–orbit coupling. The plasma frequency is Drude's, unscreened. All electrons are taken to have one mean free path λ, which isn't calculated. Correlations that make electrons heavier are left out.", "These are the figures of the magnetic order that is given, and can change much with that order."], "caution": "The crystal's structure or ground state is in some doubt; see the notes after the results.", "structure": {"cell": {"a": 4.018, "c": 7.67}, "sites": [["Ni", "4f", "1/3", "2/3", 0.5855], ["Nb", "2c", "1/3", "2/3", 0.25], ["Al", "2a", 0, 0, 0]], "relaxed_in": "r²SCAN", "starting_structure": "a calculated one from the Alexandria database"}, "values": {"plasma_frequency_eV": 2.18, "rms_fermi_velocity_1e5_m_per_s": 2.21, "resistivity_times_mean_free_path_1e-16_ohm_m2": 26.7, "lowest_plasma_frequency_eV": 1.93, "highest_plasma_frequency_eV": 2.3, "resistivity_times_mean_free_path_along_best_axis_1e-16_ohm_m2": 25.0, "resistivity_times_mean_free_path_along_worst_axis_1e-16_ohm_m2": 30.8, "spin_polarisation_of_current_percent": 20}, "ground_state": {"method": "r²SCAN", "program": "dft", "energy_above_hull_meV_per_atom": 0, "magnetic_order": "ferromagnetic", "kind_of_order_is_decided_in_this_method": false}, "notes_on_the_results": {"notes": ["The plasma frequency is 2.30 eV in the ab plane and 1.93 along c, with a root mean square of 2.18.", "The resistivity times λ is 25.0 × 10⁻¹⁶ Ω m² in the ab plane and 30.8 along c, with a harmonic mean of 26.7.", "The mean plasma frequency is 1.69 eV for the majority spin and 1.38 eV for the minority spin, which add in squares. In these sums the two spins have 0.40 and 0.10 states per eV and atom, with root-mean-square velocities of 1.92 and 3.13 × 10⁵ m/s. With one relaxation time, the current's spin polarisation is 20%, in favour of the majority spin.", "The remaining notes are on the crystal's structure and ground state.", "DFT often gives a metal weak moments that the real one lacks, so this one's may not be real."]}, "run_times": {"this_property": ["r²SCAN single point with band energies, 24 runs (8 atoms, 1,008 k-points, spin-polarised): from 13 s (bands at 76 k-points) to 35 s (bands at 673 k-points) on 16 vCPUs (Intel Xeon), summing to 9.7 min.", "BoltzTraP2, band interpolation and Boltzmann transport, 5 runs (8 atoms, 12 bands): from 5 s (76 irreducible k-points) to 52 s (2,496 irreducible k-points) on 4 vCPUs (Intel Xeon), summing to 78 s.", "BoltzTraP2, band interpolation and Boltzmann transport (8 atoms, 12 bands, 6,732 irreducible k-points): 5.4 min on 32 vCPUs (AMD EPYC).", "Together these used 5.6 vCPU-hours."]}}